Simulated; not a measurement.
{"material": "Gd on CdTe(110)", "family": "semiconductors under one contact", "design": {"semiconductor": "CdTe", "face": "(110)", "contact": "Gd"}, "name": "Gd on CdTe(110)", "semiconductor": "CdTe", "semiconductor_face": "(110)", "contact": "Gd", "contact_structure": "hcp", "contact_space_group": "P6_3/mmc", "spin": "none, so any magnetic order is left out", "terminating_element": null, "segregated_element": null, "method": "Periodic cells of alternating semiconductor and contact, each with two interfaces and its own orientation of the contact, which takes the strain. The learned potential PET-MAD chose each cell's endings and arrangement. Our DFT code then relaxed all but the semiconductor's middle in r²SCAN (PAW, 480 eV). A barrier joins r²SCAN's Fermi level to the bulk's HSE06 band edges through the electrostatic potential in that middle, with spin–orbit coupling in the valence edge. It and the interface energy are means of the cell's two interfaces. The interface energy is against the bulk semiconductor and the strained contact, whose strain energy is the learned potential's, at the chemical potentials given, which are in the middle of any range that is left free, and against the pure element for any added atoms. That with no reservoir has each cell at the potentials that favour it least, of those that the two crystals allow. A relaxation has settled once its forces are under 0.12 eV/Å and the next step promises under 0.03 eV, or once they are under 0.35 eV/Å and two steps have gained under 0.03 eV.", "check_against_measurements": {"summary": "The calculated electron barriers were compared with 84 published values, for cleanly laid metals and a few silicides on 16 semiconductors, and their difference between two semiconductors under one contact was 0.42 eV off (root mean square), or 0.38 eV without two partly finished cases. Diamond, SiC, GaN and ZnO were then set aside, as their barriers had been 0.6 to 1.2 eV off in separate checks of changing the contact, and on the other eleven it was 0.30 eV off, against 0.58 eV for predicting none, with barriers that were 0.16 eV too low on average, and nearly 0.4 eV on ZnS, ZnTe and CdTe. The difference between two contacts on one III–V crystal was worse than predicting none, and so was that between two nitrides or other such compounds on Si or Ge. On Ge, counting a later comparison, six of the seven contacts that were calculated under 0.35 eV measure 0.49 to 0.60. The ordered alloys, InAs, GaSb, AlSb, AlP, BP, BAs, BeTe, CdSe, the polar faces of CdS, compound contacts on any of these but Si and Ge, hole barriers, interface energies and the effect of changing the face are unchecked.", "properties": {"electron barrier": {"bar": "missed, with an error in a change of 0.42 eV, against a bar of 0.40 and 1.50 for predicting no change, once two partly finished cases are counted", "least_change_taken_as_resolved": "0.45 eV"}}, "failed": {"a barrier's change between two contacts on one III–V crystal": "an error in a change of 0.22 eV, against a bar of 0.40 and 0.17 for predicting no change", "a barrier's change between two nitrides or other such compounds on Si or Ge": "an error in a change of 0.36 eV, against a bar of 0.40 and 0.26 for predicting no change"}}, "known_limit": "Where our DFT code holds a lanthanide's 4f shell in the core, it uses pslibrary's PAW files with an added f projector. That projector was set by agreement with VASP, so a repeat in VASP isn't wholly independent.", "notes": ["the 4f electrons of Gd are held in the core, as for a trivalent atom", "every interface is clean and at 0 K; the search lets the outer 3 to 4 Å of each crystal mix, which for a reactive metal can take up most or all of the contact, as that may be only 11 Å thick", "the search is short and can miss the lowest arrangement, and the barriers have no image lowering or band bending", "the k-mesh is shifted to leave out the zone's centre, so states at a band's very edge aren't sampled; a negative barrier means that the Fermi level lies in the band, and its size is rough", "VASP supplied the band edges' small steps from the k-mesh to the true extrema, and the spin–orbit shift", "the learned potential was given Y in place of Gd"], "caution": "Some of these results are doubtful; see the notes after them.", "electron_barrier_eV": -0.1, "hole_barrier_eV": 1.35, "hse06_band_gap_eV": 1.24, "interface_energy_J_per_m2": -1.98, "interface_energy_with_no_reservoir_J_per_m2": -1.65, "values_are": "means over the cells", "cells_without_a_result": 0, "barrier_standard_error_eV": 0.1, "barrier_standard_error_is": "from the 0.14 eV by which such a contact's cells usually scatter", "chemical_potentials_against_the_elements_eV": {"Cd": -0.57, "Te": -0.57, "Gd": 0.0}, "cells": [{"contact_face": "(10-10)", "contact_strains_percent": [3.2, -5.6], "area_angstrom2": 60.9, "formula": "Cd24Gd26Te30", "electron_barrier_eV": -0.11, "hole_barrier_eV": 1.35, "interface_energy_J_per_m2": -2.15, "rough_electron_barriers_at_the_semiconductors_upper_and_lower_faces_from_the_field_in_its_middle_eV": [-0.2, -0.02], "k_mesh": [4, 4, 1], "largest_force_eV_per_angstrom": 0.077, "relaxation_settled": true, "thickest_mixed_layer_angstrom": 5.0, "contact_atoms": 26, "contact_atoms_over_3.6_angstrom_from_the_semiconductors": 7, "structure_from_the_learned_potential": {"lattice_angstrom": [[0.0, 6.561, 0.0], [-9.278, 0.0, 0.0], [3.186, -1.192, 43.769]], "species": ["Gd", "Gd", "Gd", "Te", "Gd", "Gd", "Te", "Gd", "Gd", "Te", "Te", "Te", "Gd", "Te", "Cd", "Cd", "Te", "Cd", "Te", "Cd", "Te", "Te", "Cd", "Cd", "Te", "Te", "Cd", "Cd", "Te", "Te", "Cd", "Cd", "Te", "Te", "Cd", "Cd", "Te", "Te", "Cd", "Cd", "Te", "Te", "Cd", "Cd", "Te", "Te", "Cd", "Cd", "Cd", "Te", "Cd", "Te", "Cd", "Te", "Te", "Cd", "Cd", "Gd", "Gd", "Gd", "Te", "Te", "Te", "Te", "Cd", "Gd", "Gd", "Gd", "Gd", "Gd", "Gd", "Gd", "Gd", "Gd", "Gd", "Gd", "Gd", "Gd", "Gd", "Gd"], "cartesian_positions_angstrom": [[-1.585, 6.177, -18.168], [-4.492, 3.915, -17.953], [-7.93, 1.852, -17.91], [-6.629, 5.762, -16.772], [-4.947, 1.202, -15.34], [-1.714, 2.721, -15.974], [-2.683, 5.624, -15.376], [-5.278, 4.329, -14.118], [-8.877, 6.054, -14.677], [-8.132, 2.878, -14.788], [-6.481, 6.789, -12.902], [-2.932, 2.281, -13.222], [0.266, 2.104, -11.805], [-0.47, 5.255, -11.714], [-3.253, 4.412, -11.106], [-6.175, 3.646, -11.303], [-6.975, 1.567, -9.282], [-4.467, 6.449, -9.606], [-2.19, 1.886, -9.454], [-9.365, -0.072, -9.084], [-4.636, 5.0, -7.038], [-0.001, 4.836, -6.9], [-2.387, 3.262, -6.944], [-6.883, 3.27, -6.941], [-2.32, 1.64, -4.639], [-6.959, 1.64, -4.639], [0.0, 0.0, -4.639], [-4.639, 0.0, -4.639], [0.0, 4.92, -2.32], [-4.639, 4.92, -2.32], [-6.959, 3.28, -2.32], [-2.32, 3.28, -2.32], [-6.959, 1.64, 0.0], [-2.32, 1.64, 0.0], [-4.639, 0.0, 0.0], [0.0, 0.0, 0.0], [-4.639, 4.92, 2.32], [0.0, 4.92, 2.32], [-2.32, 3.28, 2.32], [-6.959, 3.28, 2.32], [-2.32, 1.64, 4.639], [-6.959, 1.64, 4.639], [0.0, 0.0, 4.639], [-4.639, 0.0, 4.639], [-0.013, 4.993, 7.054], [-4.599, 4.87, 6.943], [-6.994, 3.37, 6.858], [-2.246, 3.275, 6.914], [-4.597, 0.13, 9.042], [-7.002, 1.612, 9.108], [-0.064, 6.555, 9.43], [-2.311, 1.753, 9.324], [-6.011, 2.325, 11.608], [-4.915, 5.614, 12.007], [-0.264, 5.641, 12.171], [-2.812, 2.821, 12.009], [-8.193, 3.31, 13.373], [-2.703, 0.266, 13.785], [-7.103, 0.283, 13.856], [-5.0, 3.494, 14.19], [-0.295, 1.208, 15.485], [-2.65, 4.54, 15.68], [-4.749, 1.25, 16.203], [-6.884, 4.843, 16.192], [-0.214, 3.693, 16.942], [-7.52, 1.414, 17.795], [-4.563, 3.879, 18.056], [-1.619, 6.255, 18.051], [-7.787, 4.845, 19.289], [-4.584, 0.628, 19.37], [-1.53, 2.85, 19.534], [-6.17, 2.78, 21.246], [-3.066, 5.006, 21.366], [-9.249, 0.574, 21.299], [-9.282, 3.909, 22.557], [-6.137, 6.068, 22.404], [-3.06, 1.675, 22.552], [-7.678, 1.645, 24.35], [-4.72, 3.852, 24.374], [-1.551, 6.1, 24.656]]}, "structure_relaxed_in_r2scan": {"lattice_angstrom": [[0.0, 6.561, 0.0], [-9.278, 0.0, 0.0], [3.16, -1.191, 43.899]], "species": ["Gd", "Gd", "Gd", "Te", "Gd", "Gd", "Te", "Gd", "Gd", "Te", "Te", "Te", "Gd", "Te", "Cd", "Cd", "Te", "Cd", "Te", "Cd", "Te", "Te", "Cd", "Cd", "Te", "Te", "Cd", "Cd", "Te", "Te", "Cd", "Cd", "Te", "Te", "Cd", "Cd", "Te", "Te", "Cd", "Cd", "Te", "Te", "Cd", "Cd", "Te", "Te", "Cd", "Cd", "Cd", "Te", "Cd", "Te", "Cd", "Te", "Te", "Cd", "Cd", "Gd", "Gd", "Gd", "Te", "Te", "Te", "Te", "Cd", "Gd", "Gd", "Gd", "Gd", "Gd", "Gd", "Gd", "Gd", "Gd", "Gd", "Gd", "Gd", "Gd", "Gd", "Gd"], "cartesian_positions_angstrom": [[-1.58, 6.19, -18.216], [-4.439, 3.941, -17.968], [-7.915, 1.93, -17.875], [-6.612, 5.75, -16.814], [-4.902, 1.15, -15.329], [-1.727, 2.696, -16.069], [-2.628, 5.618, -15.395], [-5.227, 4.313, -14.175], [-8.843, 5.948, -14.727], [-8.107, 2.862, -14.781], [-6.53, 6.746, -12.864], [-2.913, 2.3, -13.223], [0.318, 2.154, -11.802], [-0.478, 5.274, -11.666], [-3.245, 4.444, -11.162], [-6.154, 3.725, -11.297], [-6.993, 1.54, -9.254], [-4.477, 6.424, -9.627], [-2.237, 1.874, -9.431], [-9.399, -0.039, -9.054], [-4.654, 5.0, -7.013], [-0.014, 4.83, -6.876], [-2.408, 3.267, -6.967], [-6.897, 3.268, -6.968], [-2.32, 1.64, -4.639], [-6.959, 1.64, -4.639], [0.0, 0.0, -4.639], [-4.639, 0.0, -4.639], [0.0, 4.92, -2.32], [-4.639, 4.92, -2.32], [-6.959, 3.28, -2.32], [-2.32, 3.28, -2.32], [-6.959, 1.64, 0.0], [-2.32, 1.64, 0.0], [-4.639, 0.0, 0.0], [0.0, 0.0, 0.0], [-4.639, 4.92, 2.32], [0.0, 4.92, 2.32], [-2.32, 3.28, 2.32], [-6.959, 3.28, 2.32], [-2.32, 1.64, 4.639], [-6.959, 1.64, 4.639], [0.0, 0.0, 4.639], [-4.639, 0.0, 4.639], [-0.012, 4.969, 7.019], [-4.596, 4.855, 6.911], [-6.988, 3.332, 6.925], [-2.249, 3.234, 6.972], [-4.588, 0.094, 9.044], [-6.989, 1.605, 9.178], [-0.067, 6.537, 9.412], [-2.317, 1.747, 9.371], [-5.694, 2.088, 11.666], [-4.954, 5.353, 11.769], [-0.382, 5.472, 12.058], [-2.607, 3.099, 12.111], [-8.046, 3.292, 13.296], [-2.864, 0.336, 13.6], [-7.053, 0.126, 13.814], [-5.04, 3.47, 14.218], [-0.286, 1.301, 15.227], [-2.659, 4.647, 15.562], [-4.693, 1.236, 16.224], [-6.928, 4.858, 16.315], [-0.418, 3.641, 16.983], [-7.517, 1.45, 17.686], [-4.451, 3.858, 18.07], [-1.795, 6.587, 17.814], [-7.917, 4.848, 19.318], [-4.583, 0.646, 19.482], [-1.437, 2.864, 19.721], [-6.245, 2.808, 21.237], [-3.054, 5.051, 21.386], [-9.248, 0.571, 21.389], [-9.325, 3.929, 22.704], [-6.114, 6.088, 22.463], [-3.111, 1.69, 22.626], [-7.635, 1.651, 24.364], [-4.727, 3.87, 24.403], [-1.596, 6.137, 24.692]]}}, {"contact_face": "(0001)", "contact_strains_percent": [3.2, -5.2], "area_angstrom2": 91.3, "formula": "Cd38Gd47Te42", "electron_barrier_eV": -0.1, "hole_barrier_eV": 1.34, "interface_energy_J_per_m2": -1.81, "k_mesh": [4, 2, 1], "largest_force_eV_per_angstrom": 0.073, "relaxation_settled": true, "thickest_mixed_layer_angstrom": 5.3, "contact_atoms": 47, "contact_atoms_over_3.6_angstrom_from_the_semiconductors": 19, "structure_from_the_learned_potential": {"lattice_angstrom": [[0.0, 6.561, 0.0], [-13.917, 0.0, 0.0], [5.383, 1.559, 46.457]], "species": ["Gd", "Gd", "Gd", "Gd", "Gd", "Gd", "Gd", "Gd", "Te", "Cd", "Te", "Cd", "Cd", "Gd", "Gd", "Gd", "Gd", "Te", "Te", "Te", "Te", "Gd", "Te", "Gd", "Cd", "Te", "Cd", "Cd", "Cd", "Cd", "Te", "Te", "Te", "Cd", "Te", "Te", "Te", "Cd", "Cd", "Cd", "Te", "Te", "Te", "Cd", "Cd", "Cd", "Te", "Te", "Te", "Cd", "Cd", "Cd", "Te", "Te", "Te", "Cd", "Cd", "Cd", "Te", "Te", "Te", "Cd", "Cd", "Cd", "Te", "Te", "Te", "Cd", "Cd", "Cd", "Te", "Te", "Te", "Cd", "Cd", "Cd", "Cd", "Cd", "Te", "Te", "Cd", "Te", "Te", "Te", "Gd", "Cd", "Gd", "Gd", "Te", "Te", "Cd", "Te", "Cd", "Cd", "Gd", "Gd", "Gd", "Gd", "Gd", "Gd", "Cd", "Te", "Te", "Gd", "Gd", "Gd", "Gd", "Gd", "Gd", "Gd", "Gd", "Gd", "Gd", "Gd", "Gd", "Gd", "Gd", "Gd", "Gd", "Gd", "Gd", "Gd", "Gd", "Gd", "Gd", "Gd", "Gd"], "cartesian_positions_angstrom": [[-11.013, 4.609, -19.23], [-0.555, 4.865, -19.02], [-7.263, 4.408, -18.798], [-12.889, 1.459, -18.911], [-2.399, 1.234, -18.764], [-5.793, 1.08, -18.624], [-9.254, 1.214, -18.521], [-3.83, 4.515, -17.281], [-9.508, 3.794, -16.776], [-11.676, 6.388, -16.771], [-0.806, 3.005, -16.682], [-4.065, 1.064, -16.004], [-6.625, 5.8, -16.003], [-0.732, 6.606, -15.676], [-7.056, 2.405, -15.443], [-11.917, 2.625, -15.205], [-9.263, 5.598, -14.29], [-2.944, 5.158, -14.193], [-12.276, 5.398, -14.009], [-9.442, 2.041, -13.523], [-5.117, 2.046, -13.097], [-5.742, 5.446, -12.994], [-0.079, 1.931, -13.015], [-2.554, 0.715, -12.063], [-0.643, 4.566, -11.973], [-8.374, 5.287, -11.436], [-9.205, 2.667, -10.741], [-4.714, 3.514, -10.451], [-0.162, 6.192, -9.712], [-4.77, 6.189, -9.677], [-11.59, 1.627, -9.474], [-2.576, 1.719, -9.291], [-6.861, 1.719, -9.249], [-9.317, -0.013, -8.988], [0.033, 4.975, -7.089], [-9.301, 4.787, -6.874], [-4.638, 5.01, -6.998], [-11.662, 3.138, -7.046], [-6.873, 3.299, -6.884], [-2.309, 3.414, -6.826], [-11.598, 1.64, -4.639], [-6.959, 1.64, -4.639], [-2.32, 1.64, -4.639], [-9.278, 0.0, -4.639], [-4.639, 0.0, -4.639], [0.0, 0.0, -4.639], [-9.278, 4.92, -2.32], [-4.639, 4.92, -2.32], [0.0, 4.92, -2.32], [-6.959, 3.28, -2.32], [-2.32, 3.28, -2.32], [-11.598, 3.28, -2.32], [-6.959, 1.64, 0.0], [-2.32, 1.64, 0.0], [-11.598, 1.64, 0.0], [-4.639, 0.0, 0.0], [0.0, 0.0, 0.0], [-9.278, 0.0, 0.0], [-4.639, 4.92, 2.32], [0.0, 4.92, 2.32], [-9.278, 4.92, 2.32], [-2.32, 3.28, 2.32], [-11.598, 3.28, 2.32], [-6.959, 3.28, 2.32], [-2.32, 1.64, 4.639], [-11.598, 1.64, 4.639], [-6.959, 1.64, 4.639], [0.0, 0.0, 4.639], [-9.278, 0.0, 4.639], [-4.639, 0.0, 4.639], [-0.04, 4.898, 6.958], [-9.274, 4.874, 6.895], [-4.612, 4.965, 7.024], [-11.609, 3.306, 6.909], [-6.903, 3.312, 6.91], [-2.375, 3.27, 6.94], [-0.063, 0.173, 9.054], [-9.336, 0.046, 9.085], [-6.9, 1.51, 9.153], [-11.626, 1.718, 9.29], [-4.466, 6.359, 9.514], [-2.342, 1.788, 9.516], [-9.564, 4.736, 11.265], [-13.734, 5.297, 11.611], [-7.407, 2.718, 11.788], [-5.478, 5.257, 11.822], [-11.88, 2.937, 12.078], [-2.408, 0.525, 12.266], [-3.184, 4.4, 13.535], [-5.244, 1.345, 13.547], [-7.772, 5.15, 13.71], [-9.498, 1.543, 13.703], [-11.281, 5.524, 13.904], [-13.822, 1.432, 14.193], [-0.396, 4.818, 14.607], [-5.442, 5.731, 15.714], [-7.332, 2.625, 15.82], [-3.407, 2.548, 15.899], [-11.256, 2.908, 15.921], [-9.225, 6.128, 16.287], [-12.342, 6.347, 16.611], [-2.584, 6.169, 16.816], [-0.442, 2.714, 16.858], [-5.573, 1.481, 18.717], [-7.335, 4.908, 18.821], [-0.425, 4.913, 18.948], [-9.14, 1.757, 18.844], [-3.98, 4.633, 19.106], [-10.874, 4.901, 19.071], [-12.527, 1.587, 19.173], [-2.103, 1.522, 19.237], [-9.115, 6.106, 21.76], [-7.315, 2.826, 21.674], [-12.596, 6.022, 21.971], [-10.833, 2.806, 21.927], [-2.112, 5.944, 21.971], [-0.384, 2.753, 21.995], [-5.596, 6.09, 21.812], [-3.887, 2.699, 21.946], [-9.091, 1.729, 24.634], [-7.409, 4.975, 24.598], [-12.587, 1.439, 24.951], [-10.847, 4.899, 24.824], [-2.188, 1.566, 24.897], [-0.297, 4.745, 24.869], [-5.65, 1.743, 24.695], [-3.813, 4.827, 24.778]]}, "structure_relaxed_in_r2scan": {"lattice_angstrom": [[0.0, 6.561, 0.0], [-13.917, 0.0, 0.0], [5.34, 1.626, 46.407]], "species": ["Gd", "Gd", "Gd", "Gd", "Gd", "Gd", "Gd", "Gd", "Te", "Cd", "Te", "Cd", "Cd", "Gd", "Gd", "Gd", "Gd", "Te", "Te", "Te", "Te", "Gd", "Te", "Gd", "Cd", "Te", "Cd", "Cd", "Cd", "Cd", "Te", "Te", "Te", "Cd", "Te", "Te", "Te", "Cd", "Cd", "Cd", "Te", "Te", "Te", "Cd", "Cd", "Cd", "Te", "Te", "Te", "Cd", "Cd", "Cd", "Te", "Te", "Te", "Cd", "Cd", "Cd", "Te", "Te", "Te", "Cd", "Cd", "Cd", "Te", "Te", "Te", "Cd", "Cd", "Cd", "Te", "Te", "Te", "Cd", "Cd", "Cd", "Cd", "Cd", "Te", "Te", "Cd", "Te", "Te", "Te", "Gd", "Cd", "Gd", "Gd", "Te", "Te", "Cd", "Te", "Cd", "Cd", "Gd", "Gd", "Gd", "Gd", "Gd", "Gd", "Cd", "Te", "Te", "Gd", "Gd", "Gd", "Gd", "Gd", "Gd", "Gd", "Gd", "Gd", "Gd", "Gd", "Gd", "Gd", "Gd", "Gd", "Gd", "Gd", "Gd", "Gd", "Gd", "Gd", "Gd", "Gd", "Gd"], "cartesian_positions_angstrom": [[-10.991, 4.687, -19.226], [-0.455, 4.979, -19.054], [-7.203, 4.368, -18.741], [-12.816, 1.527, -18.919], [-2.352, 1.328, -18.863], [-5.758, 1.043, -18.639], [-9.175, 1.069, -18.494], [-3.775, 4.502, -17.523], [-9.499, 3.648, -16.822], [-11.733, 6.356, -16.765], [-0.797, 3.053, -16.744], [-4.037, 0.99, -16.074], [-6.538, 5.752, -15.961], [-0.745, 6.683, -15.663], [-7.019, 2.327, -15.432], [-11.928, 2.621, -15.214], [-9.281, 5.57, -14.41], [-2.93, 5.189, -14.152], [-12.27, 5.435, -14.018], [-9.429, 2.036, -13.515], [-5.145, 2.024, -13.047], [-5.721, 5.368, -12.928], [-0.111, 1.972, -12.982], [-2.579, 0.766, -12.006], [-0.641, 4.635, -12.039], [-8.45, 5.3, -11.439], [-9.195, 2.664, -10.769], [-4.693, 3.483, -10.445], [-0.22, 6.251, -9.754], [-4.797, 6.209, -9.694], [-11.592, 1.628, -9.454], [-2.58, 1.706, -9.183], [-6.915, 1.705, -9.198], [-9.331, -0.005, -8.988], [0.036, 5.015, -7.096], [-9.325, 4.794, -6.854], [-4.644, 5.017, -6.984], [-11.69, 3.148, -7.066], [-6.887, 3.322, -6.896], [-2.302, 3.449, -6.825], [-11.598, 1.64, -4.639], [-6.959, 1.64, -4.639], [-2.32, 1.64, -4.639], [-9.278, 0.0, -4.639], [-4.639, 0.0, -4.639], [0.0, 0.0, -4.639], [-9.278, 4.92, -2.32], [-4.639, 4.92, -2.32], [0.0, 4.92, -2.32], [-6.959, 3.28, -2.32], [-2.32, 3.28, -2.32], [-11.598, 3.28, -2.32], [-6.959, 1.64, 0.0], [-2.32, 1.64, 0.0], [-11.598, 1.64, 0.0], [-4.639, 0.0, 0.0], [0.0, 0.0, 0.0], [-9.278, 0.0, 0.0], [-4.639, 4.92, 2.32], [0.0, 4.92, 2.32], [-9.278, 4.92, 2.32], [-2.32, 3.28, 2.32], [-11.598, 3.28, 2.32], [-6.959, 3.28, 2.32], [-2.32, 1.64, 4.639], [-11.598, 1.64, 4.639], [-6.959, 1.64, 4.639], [0.0, 0.0, 4.639], [-9.278, 0.0, 4.639], [-4.639, 0.0, 4.639], [-0.042, 4.924, 6.97], [-9.286, 4.876, 6.875], [-4.613, 4.98, 7.001], [-11.629, 3.309, 6.938], [-6.904, 3.328, 6.932], [-2.384, 3.279, 6.944], [-0.044, 0.186, 9.113], [-9.302, 0.079, 9.06], [-6.844, 1.466, 9.071], [-11.603, 1.731, 9.301], [-4.373, 6.308, 9.571], [-2.268, 1.885, 9.488], [-9.556, 4.822, 11.257], [-13.749, 5.441, 11.739], [-7.52, 2.645, 11.73], [-5.468, 5.025, 11.743], [-11.9, 3.066, 12.124], [-2.55, 0.521, 12.218], [-3.218, 4.318, 13.542], [-5.365, 1.277, 13.488], [-7.74, 5.131, 13.639], [-9.613, 1.64, 13.756], [-11.491, 5.756, 14.001], [-14.008, 1.617, 14.155], [-0.575, 4.999, 14.802], [-5.406, 5.615, 15.663], [-7.288, 2.52, 15.844], [-3.355, 2.25, 15.795], [-11.432, 2.917, 15.942], [-9.193, 6.093, 16.28], [-12.328, 6.359, 16.769], [-2.682, 6.064, 17.024], [-0.496, 2.659, 16.939], [-5.521, 1.298, 18.59], [-7.322, 4.944, 18.772], [-0.385, 4.826, 19.102], [-9.208, 1.798, 18.811], [-4.094, 4.364, 19.147], [-10.829, 4.913, 19.173], [-12.53, 1.602, 19.322], [-2.145, 1.491, 19.36], [-9.061, 6.239, 21.732], [-7.25, 2.888, 21.536], [-12.599, 6.042, 22.045], [-10.847, 2.865, 22.074], [-2.069, 5.854, 22.064], [-0.367, 2.711, 22.087], [-5.476, 6.157, 21.802], [-3.862, 2.752, 22.104], [-9.006, 1.76, 24.546], [-7.366, 4.966, 24.497], [-12.563, 1.213, 25.126], [-10.718, 4.971, 24.769], [-2.171, 1.508, 24.897], [-0.166, 4.633, 24.954], [-5.693, 1.778, 24.632], [-3.78, 4.792, 24.826]]}}], "notes_on_the_results": {"notes": ["in cells 1 and 2 the two interfaces together are rich in the semiconductor's anions, as the search could choose among a face's endings and add atoms; a real contact with fewer to draw on could have another barrier", "at electron barriers under 0.12 eV the Fermi level is inside r²SCAN's own conduction band, whose electrons may hold the barrier up", "in all of its cells the two crystals have mixed, so the interface isn't abrupt: the barrier there is that of the mixed layer found, and not of the contact's own crystal and face, and the interface energy includes the heat of that reaction, as far as this thin cell and short search let it go", "the search could add or remove atoms at the chemical potentials given, as if from a reservoir, and the interface energy includes what that gained; had the two crystals been their only source, with pure elements left over, the same cells would give −1.65 J/m², or less if those elements reacted in turn", "the calculated gap is 0.2 to 0.4 eV narrower than the measured one"]}, "run_times": ["structure search with the learned potential PET-MAD, 2 runs (80 to 127 atoms): 571 to 968 s each on 16 vCPUs (AMD EPYC).", "r²SCAN relaxation in our DFT code, 2 runs (80 to 127 atoms): 499 to 5,428 s each on 16 vCPUs (AMD EPYC).", "r²SCAN single point in our DFT code (80 atoms): 749 s on 16 vCPUs (AMD EPYC).", "r²SCAN single point in our DFT code (127 atoms): 327 s on 60 vCPUs (AMD EPYC)."]}